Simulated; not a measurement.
{"formula": "MgSc6Te8", "space_group": "Fm-3m", "property": "orbital make-up of the electronic states", "method": {"name": "r²SCAN+rVV10, with Löwdin's projections of the states", "program": "our DFT code", "known_error": "In our tests on 61 crystals, our DFT code and VASP agreed within 0.05 eV on a centre and 1 point on a share nine times in ten, but another choice of orbitals often changes a share by 10 to 60% of itself, and typically moves a centre by 0.1 eV, or by 0.3 for an early metal's d and 0.7 for a metal's p."}, "notes": ["Our DFT code projects the states on free atoms' orbitals, made orthogonal by Löwdin's method, and our own script averages over energy, so counts and shares are approximate.", "A shell's centre is the mean energy of the middle 80% of its filled states, over all its element's atoms, and its marks are the means around their 10% and 90% points. Its count includes its share of the bonds, so a formally empty shell has one too.", "Energies are from the Fermi level, and states are counted down to −17 eV. A shell may have gaps between its marks, so its centre is a mean and needn't be a level. Weight in a distant band can pull a mark far out, and the centre too.", "Densities of states are of both spins, and are converged to about 5%, except beside narrow peaks and in dips. Those at the Fermi level are averaged over about 0.1 eV, so beside a steep edge they take in its tail.", "The rest of the states lies in shells that aren't named, such as most elements' outer s, or in no orbital, as between the atoms. Most metals' empty p shells aren't projected on, so their neighbours' counts and shares take in part of that weight.", "The d shell of Sc is wide enough to take in part of the neighbours' states, so its weight in the filled states and at the Fermi level can be too high.", "These states are calculated without spin–orbit coupling, which would split Te 5p."], "structure": {"cell": {"a": 11.692}, "sites": [["Mg", "4a", 0, 0, 0], ["Sc", "24d", 0, 0.25, 0.25], ["Te", "8c", 0.25, 0.25, 0.25], ["Te", "24e", 0.2521, 0, 0]], "relaxed_in": "r²SCAN+rVV10", "starting_structure": "a calculated one from the Alexandria database"}, "values": {"filled_shells": {"Sc 3d": {"electrons_per_atom": 1.9, "centre_eV": -3.05, "lower_mark_eV": null, "upper_mark_eV": -0.3}, "Te 5s": {"electrons_per_atom": 1.7, "centre_eV": -12.43, "lower_mark_eV": -13.2, "upper_mark_eV": -11.5}, "Te 5p": {"electrons_per_atom": 4.8, "centre_eV": -4.08, "lower_mark_eV": -5.7, "upper_mark_eV": -2.4}}, "states_at_the_fermi_level_per_eV_per_atom": 0.41, "mean_states_per_eV_per_atom_in_ranges_from_the_fermi_level": {"−1.5 to 0 eV": 0.18, "−0.3 to 0 eV": 0.34, "0 to 0.3 eV": 0.55, "0 to 1.5 eV": 1.7}, "shares_at_the_fermi_level_percent": {"Sc 3d": 85, "Te 5p": 7, "Te 5s": 1, "the rest": 8}, "states_at_the_fermi_level_per_eV_per_atom_of_its_element": {"Sc 3d": 0.86, "Te 5s": 0.004, "Te 5p": 0.05}}, "ground_state": {"method": "r²SCAN+rVV10", "program": "our DFT code", "energy_above_hull_meV_per_atom": 65, "magnetic_order": "none"}, "notes_on_the_results": {"notes": ["Part of Sc 3d lies far down, among the s bands, which pull its lower mark down to −7.7 eV, so that isn't given as a value.", "Within 1.5 eV of the Fermi level the density of states, per eV and atom and averaged over about 0.1 eV, is highest (2.93) at +1.20 eV. Unaveraged, it is under 0.002, as in a gap or a very light band, from about −1.52 to −1.22 eV."]}, "run_times": {"this_property": ["Our DFT code, r²SCAN+rVV10 single point with density of states (15 atoms, 6×6×6 k-mesh, 10×10×10 k-mesh for the density of states): 30 s on 16 vCPUs (Intel Xeon)."]}}